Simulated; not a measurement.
{"formula": "La3Ni2PdSn3", "space_group": "P-62m", "property": "Mössbauer parameters", "of": {"nucleus": "119Sn"}, "method": {"name": "r²SCAN", "program": "dft", "known_error": "In our tests its isomer shifts missed 27 measured ones by 0.12 mm/s on average, and its splittings were typically a quarter off, and too large for tin(II)."}, "notes": ["The parameters are for atoms at rest. Velocities are for the γ ray of 23.87 keV. The splitting has the sign of eQVzz, for the excited level's tabulated quadrupole moment Q of −132 mb (Stone, IAEA, INDC(NDS)-0833, 2021).", "The isomer shift is against CaSnO₃ or SnO₂, from the density at the nucleus by a straight line that is fitted to the measured shifts of 27 sites. How well it ranks similar crystals hasn't been tested.", "Spin–orbit coupling is left out, which can move the gradients at and beside Sn. In our tests it moved some heavy elements' by next to nothing, and Bi's in Bi₂Se₃ by over half."], "structure": {"cell": {"a": 7.496, "c": 4.22}, "sites": [["La", "3f", 0.419, 0, 0], ["Ni", "2d", "1/3", "2/3", 0.5], ["Pd", "1a", 0, 0, 0], ["Sn", "3g", 0.7467, 0, 0.5]], "relaxed_in": "r²SCAN", "starting_structure": "a calculated one from the Open Quantum Materials Database"}, "values": {"sites": {"Sn": {"isomer_shift_mm_per_s": 1.83, "quadrupole_splitting_mm_per_s": -0.89, "Vzz_1e21_V_per_m2": 10.7, "asymmetry": 0.06, "Vzz_axis": "at right angles to c"}}}, "ground_state": {"method": "r²SCAN", "program": "dft", "energy_above_hull_meV_per_atom": 42, "magnetic_order": "none"}, "notes_on_the_results": {"notes": ["By Löwdin's projections, Sn's valence shell holds 1.36 s and 2.92 p electrons, of which the p orbital along the axis of Vzz holds 0.88 electrons, and the two across it 1.02 each on average. These counts move charge from anions to cations, so they compare only between sites with like neighbours, and to about 0.03 electron. In our tests an imbalance of under 0.2 electron followed the gradient poorly. In a few test crystals an s electron was worth about +3.6 mm/s of shift, and a p electron −0.4."]}, "run_times": {"this_property": ["r²SCAN single point with electric field gradients (9 atoms, 2,299 k-points): 28 s on 16 vCPUs (AMD EPYC).", "r²SCAN single point with electric field gradients (9 atoms, 1,215 k-points): 48 s on 4 vCPUs (AMD EPYC).", "r²SCAN single point (9 atoms, 588 k-points): 43 s on 4 vCPUs (AMD EPYC).", "Together these used 14 vCPU-minutes."]}}